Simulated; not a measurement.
{"title": "Selective deposition: binding and first reactions of Ru(dmbd)(CO)₃ [tricarbonyl(2,3-dimethylbutadiene)ruthenium] on amorphous Ta₂O₅ with 4.7 OH per nm²", "notation": "A star marks what is bound to the surface. ·H marks a molecule or ligand that has taken up a hydrogen. dmbd is 2,3-dimethylbutadiene and CO is carbonyl.", "series": [{"series": "Selective deposition: Ru(dmbd)(CO)₃ [tricarbonyl(2,3-dimethylbutadiene)ruthenium] on each surface", "what_changes": "the surface"}, {"series": "Selective deposition: each precursor on amorphous Ta₂O₅ with 4.7 OH per nm²", "what_changes": "the precursor"}], "method": {"slab": "The slab was cut from a glass that the learned potential PET-MAD-S 1.6 quenched from the melt, and that r²SCAN+rVV10 relaxed to zero stress. Its lower part is held, and carries three split water molecules. That potential placed the water, and annealed the slab, and r²SCAN+rVV10 then chose among several forms. For this record DFT relaxed all but the 49 held atoms of the slab's 102 (Ta₂₄H₁₂O₆₆), in a periodic cell of 11.13 by 11.42 Å at 92° (1.27 nm²) that is 35 Å high.", "dft": "Plane-wave PAW DFT, with a cutoff of 540 eV (around which the plane waves fade out), the Γ point alone, Gaussian smearing of 0.01 eV and a dipole correction. Each gas is one molecule in a box, at the same cutoff. Structures were converged on r²SCAN+rVV10's own forces, to 0.03 eV/Å unless a doubt says otherwise, by our optimiser, in which a learned potential only chooses the next point. Each energy is then a single point with a search for lower electronic states, magnetic ones included. The values in HSE06-D3(BJ), optB88-vdW, rev-vdW-DF2 and ωB97M-V are such single points on r²SCAN+rVV10's structures, and not those methods' own minima or saddles.", "search_for_poses": "Poses of the whole molecule were proposed by the learned potential PET-MAD-S 1.6.0 and another learned potential, from 240 starts and by brief heating. DFT relaxed 7 of the lowest. The bound state is the lowest that stayed whole, of those and of the reactions' own starts, and a lower one may exist.", "search_for_reactions": "The sorts of reaction were chosen by rule, from the molecule's groups and the face's sites. Each was searched with the potential PET-MAD (PET-MAD-S 1.6, learned from r²SCAN without spin), with D3(BJ) added, from many docked starts at a few sites of each kind and from the lowest poses, by climbing from half-made bonds and by driving them. A second search with a learned potential proposed further paths. DFT followed the likeliest paths of the likeliest sorts, going by their tops and by how firmly their products are held. A product is its own path's, and a lower one may lie at another site. A saddle has a negative curvature in DFT, and was followed down on both sides. No barrier was searched for between the gas, the bound state and a path's own start. A lower path, or another reaction altogether, may exist.", "warnings": "The optimiser's points go through the program's interface for dynamics, which can warn of a trajectory's energy whenever the search jumps to an unrelated structure. A real change of electronic state at a given structure shows against its single point, and is then listed as a doubt.", "states": "All of these are r²SCAN+rVV10's, unless a key names another method. An atom's number is its place in the cell, and a bonded neighbour is any atom within about 1.3 times the sum of the covalent radii, which at a saddle can be a mere contact. Energies count from the surface before the step, with any arriving gas far away. An imaginary wavenumber is from DFT's curvature along a direction that the optimiser's model gave, so its size is a lower limit. A slab's gap and edges are those of the whole thin slab at its k-points, surface states and underside included, so they aren't the material's own. Where a molecule has no bound empty level, its LUMO is a state of its box. The dipole is the whole cell's, and is positive where its positive end is on top. Lists of vibrations hold the other atoms still, and so can give a smaller imaginary one. Positions are those of the molecule and the atoms that hold it, with the vacuum along +z."}, "known_errors": ["This method's transition states missed our check against measurements: r²SCAN+rVV10 put 18 of 19, mostly of small molecules on silicon and metals, lower against the gas than experiments do, and was off by 0.38 eV on average (76% of their mean size, or 3.7 decades in a rate at 250 °C), and rev-vdW-DF2 by 0.30 eV (59%). A second check judged r²SCAN+rVV10's mean errors by pass marks that we fixed beforehand. Its measurements are mostly of small molecules, and its desorptions mostly of weakly bound ones, near 200 K. The 55 free-energy barriers to desorption from metals were 22% off, mostly too high, which passes, but is no better than guessing one value for all (rev-vdW-DF2 was 30% off, mostly too low, and misses). Without Au and Ag r²SCAN+rVV10's error is 32%, which would miss. The 31 on bare oxides and graphite were 18% off, which passes (rev-vdW-DF2 was 29% off, and misses). The 20 prefactors of desorption were 1.5 decades off, mostly too high, which only just passes, but is no better than guessing one value for all. The 16 free-energy barriers to a first reaction on metals were 26% off, mostly too low, which misses (rev-vdW-DF2 was 26% off, mostly too low, and misses). The 14 free-energy barriers to a layer's decomposition on metals were 51% off, mostly too high, which misses, and is no better than guessing one value for all (rev-vdW-DF2 was 50% off, and misses). The worst was four times too high, in a perfect layer that left its fragments no free site, and 3 more layers gave no value. The 10 chances that a precursor reacts at a collision were 4.2 decades off, too high in 8, which misses, and is no better than guessing one value for all (rev-vdW-DF2 was 4.0 decades off, too high in 8, and misses). About half of those references are our estimates from the dose that saturates a face, whereas the calculation is for its best site. The 12 chances that H₂ or CH₄ reacts at a collision with a metal were 1.6 decades off, too high in 12, which passes (rev-vdW-DF2 was 1.0 decades off, too high in 10, and passes). The 43 full layers' densities were 27% off, which misses. On metals the outcome was right for 42 of 43 molecules that react on heating, and 18 of 27 that leave whole, which misses. Another 5 of its slowest cases hadn't ended. No rate was checked for a precursor of Mo, Ru or Hf, on a native oxide, or for any precursor on a layer.", "In r²SCAN+rVV10, 39 bound states moved by 0.02 eV on average (1% of the binding), and by 0.2 eV at most. The tops of 34 fastest reactions moved by 0.11 eV (11% of the barrier): four were lower by 0.1 to 0.5 eV, and three were higher, the worst by 0.8 and 1.2 eV. Once a slower reaction's top fell by 0.5 eV, which made it the fastest. Both searches share their potentials and their rules for sites, so they can miss the same path.", "Outside the rates, energies are electronic ones, extrapolated to no smearing, with no zero-point, thermal or entropy terms and no spin–orbit coupling. They hold for this slab and coverage, and the slab's size wasn't varied for this case.", "The face is one ideal slab, without steps, defects or impurities other than any that its description names, and it carries one such molecule in each cell.", "These are calculated steps on ideal slabs, and no forecast of whether or where a film grows, even where the methods agree. A rule that we built on such steps called 22 of 50 published cases of selective deposition rightly (44%), where always saying “no selectivity” gets 25.", "The Ta₂O₅ slab isn't in its lowest form. The values here count from the slab as it was prepared, unless they say otherwise."], "doubts": ["This is one patch of 1.3 nm² of one glass, whose sites differ from each other and from other patches'."], "binding": {"value": {"quantity": "adsorption energy, which is negative where it binds. With its sign turned it's the barrier to desorption, if none lies in the way of adsorption", "eV": {"r²SCAN+rVV10": -1.17, "HSE06-D3(BJ)": -1.34, "optB88-vdW": -1.31, "rev-vdW-DF2": -0.97, "ωB97M-V": -1.2}, "agreement": "The slab's 5 methods with dispersion agree on the sign, and span 0.37 eV, or 32% of r²SCAN+rVV10's value."}, "relaxed_poses_above_the_lowest_in_r²SCAN+rVV10_eV": "0.00, 0.00, 0.03, 0.04, 0.06, 0.14, 1.07 (it reacted). These are the relaxations' own energies, before any search for a lower magnetic state.", "held_by": "2 hydrogen bonds between its O and the face's H", "shortest_distances_Å": {"its O to the face's H": 2.15}, "states": {"the surface alone": {"bonded_neighbours_Å": {"H95": "O94 0.96", "H99": "O82 0.96"}, "bader_charges_e": {"H95": 0.6, "H99": 0.62}, "gap_eV": {"r²SCAN+rVV10": 3.77, "HSE06-D3(BJ)": 4.87}, "band_edges_from_the_vacuum_eV": {"r²SCAN+rVV10": {"highest_filled": -6.63, "lowest_empty": -2.87}, "HSE06-D3(BJ)": {"highest_filled": -7.41, "lowest_empty": -2.54}}, "dipole_e_Å": 0.37}, "the free molecule": {"bonded_neighbours_Å": {"Ru103": "C122 1.91, C120 1.91, C124 1.91, C109 2.20, C104 2.20, C107 2.21, C105 2.21", "O123": "C122 1.15", "O125": "C124 1.14"}, "bader_charges_e": {"Ru103": 0.87, "O123": -1.19, "O125": -1.19}, "homo_lumo_gap_eV": {"r²SCAN+rVV10": 4.22, "HSE06-D3(BJ)": 5.02}}, "the bound molecule": {"bonded_neighbours_Å": {"H95": "O94 0.96", "H99": "O82 0.96", "Ru103": "C124 1.89, C122 1.90, C120 1.92, C109 2.20, C104 2.22, C107 2.22, C105 2.23", "O123": "C122 1.15", "O125": "C124 1.16"}, "bader_charges_e": {"H95": 0.62, "H99": 0.64, "Ru103": 0.86, "O123": -1.22, "O125": -1.23, "sum over the atoms from the gas": 0.01}, "gap_eV": {"r²SCAN+rVV10": 2.64, "HSE06-D3(BJ)": 3.37}, "dipole_e_Å": 0.04}}, "vibrations": {"method": "r²SCAN+rVV10, harmonic, with imaginary wavenumbers written as negative", "moving_atoms": "C9H12O3Ru", "zero_point_energy_less_the_reactants_eV": 0.03, "wavenumbers_per_cm": [3706, 3676, 3199, 3189, 3135, 3128, 3113, 3107, 3102, 3095, 3035, 3027, 2087, 2011, 1967, 1511, 1496, 1489, 1486, 1468, 1459, 1431, 1401, 1398, 1350, 1275, 1207, 1047, 1037, 1021, 1011, 1006, 977, 946, 922, 850, 804, 733, 629, 623, 589, 569, 555, 539, 515, 512, 493, 483, 472, 464, 456, 445, 434, 407, 401, 384, 358, 329, 291, 216, 199, 161, 142, 111, 101, 96, 84, 82, 69, 56, 47, 40, 37, 30, 19]}, "positions_Å": "O82 -2.60 4.21 17.63; O94 -4.67 0.13 17.98; H95 -4.00 0.51 18.55; H99 -1.89 4.79 17.94; Ru103 0.89 2.02 18.64; C104 3.02 2.07 18.03; C105 2.54 0.72 17.88; C106 3.17 -0.43 18.60; C107 1.39 0.56 17.05; C108 0.72 -0.76 16.83; C109 0.85 1.76 16.46; H110 3.79 2.22 18.78; H111 3.11 2.72 17.17; H112 3.84 -0.96 17.91; H113 3.79 -0.07 19.43; H114 2.45 -1.15 18.97; H115 0.77 -1.41 17.70; H116 1.20 -1.29 16.00; H117 -0.32 -0.60 16.56; H118 -0.08 1.65 15.93; H119 1.52 2.50 16.03; C120 1.35 1.81 20.50; O121 1.67 1.68 21.59; C122 -0.88 1.35 18.89; O123 -1.94 0.93 19.01; C124 0.50 3.87 18.58; O125 0.20 4.97 18.44"}, "reactions": [{"sort": "addition of the face's O–H to its dmbd ligand and its Ru", "equation": "O–H* + Ru(dmbd)(CO)₃ → O–Ru(CO)₃(dmbd·H)*", "reacting_bonds": {"where_the_path's_search_began": "at an OH bonded to one Ta, with that group's own hydrogen", "bonds_to_form": ["H99–C109", "Ru103–O82"], "bonds_to_break": ["O82–H99"], "bonds_free_to_break_or_stay": ["Ru103–C109"]}, "outcome": "Two saddles were found on the path. The product has a lower form, which a learned potential found and DFT relaxed, and the way to it wasn't calculated. The reaction energy is that form's.", "doubts": ["Some of these results are doubtful; see the notes after them."], "values": [{"quantity": "barrier, from the bound molecule to the highest saddle", "eV": {"r²SCAN+rVV10": 0.92, "HSE06-D3(BJ)": 0.95, "optB88-vdW": 0.96, "rev-vdW-DF2": 0.9, "ωB97M-V": 0.94}, "agreement": "The slab's 5 methods with dispersion span 0.06 eV, or 7% of r²SCAN+rVV10's value."}, {"quantity": "energy of the highest saddle, from the reactants apart", "eV": {"r²SCAN+rVV10": -0.25, "HSE06-D3(BJ)": -0.39, "optB88-vdW": -0.35, "rev-vdW-DF2": -0.06, "ωB97M-V": -0.25}, "agreement": "The slab's 5 methods with dispersion agree on the sign, and span 0.33 eV, or 132% of r²SCAN+rVV10's value."}, {"quantity": "reaction energy with all the products on the surface, from the reactants apart", "eV": {"r²SCAN+rVV10": -1.24, "HSE06-D3(BJ)": -1.25, "optB88-vdW": -1.33, "rev-vdW-DF2": -1.0, "ωB97M-V": -1.27}, "agreement": "The slab's 5 methods with dispersion agree on the sign, and span 0.33 eV, or 27% of r²SCAN+rVV10's value."}], "states": [{"state": "the path's start", "is": "a minimum", "energy_eV": -1.02, "lengths_Å": {"H99–C109": 2.66, "Ru103–O82": 3.87, "O82–H99": 0.97, "Ru103–C109": 2.21}, "bonded_neighbours_Å": {"O82": "H99 0.97, Ta72 1.87", "H99": "O82 0.97", "Ru103": "C122 1.91, C120 1.92, C124 1.92, C109 2.21, C105 2.22, C107 2.22, C104 2.22", "C109": "H119 1.08, H118 1.09, C107 1.44, Ru103 2.21"}, "bader_charges_e": {"O82": -1.18, "H99": 0.61, "Ru103": 0.85, "C109": -0.2, "sum over the atoms from the gas": 0.04}, "gap_eV": {"r²SCAN+rVV10": 2.99, "HSE06-D3(BJ)": 3.72}, "dipole_e_Å": 0.15}, {"state": "saddle 1", "is": "a saddle", "energy_eV": -0.25, "lengths_Å": {"H99–C109": 1.36, "Ru103–O82": 3.22, "O82–H99": 1.39, "Ru103–C109": 2.29}, "angles_deg": {"O82–H99–C109": 148, "Ru103–C109–H99": 65, "H99–O82–Ru103": 29, "C109–Ru103–O82": 54}, "imaginary_wavenumber_per_cm": 1143, "bonded_neighbours_Å": {"O82": "Ta72 1.80", "H99": "C109 1.36", "Ru103": "C120 1.89, C122 1.92, C124 1.96, C107 2.17, C104 2.23, C105 2.24, C109 2.29", "C109": "H118 1.09, H119 1.09, H99 1.36, C107 1.48, Ru103 2.29"}, "bader_charges_e": {"O82": -1.1, "H99": 0.34, "Ru103": 0.92, "C109": -0.27, "sum over the atoms from the gas": 0.46}, "gap_eV": {"r²SCAN+rVV10": 3.66, "HSE06-D3(BJ)": 4.83}, "dipole_e_Å": 0.65}, {"state": "intermediate 1", "is": "a minimum", "energy_eV": -0.67, "lengths_Å": {"H99–C109": 1.16, "Ru103–O82": 3.47, "O82–H99": 2.89, "Ru103–C109": 2.38}, "other_bonds_since_the_reactants": "H99–Ru103 formed"}, {"state": "saddle 2", "is": "a saddle", "energy_eV": -0.39, "lengths_Å": {"H99–C109": 1.12, "Ru103–O82": 2.89, "O82–H99": 2.04, "Ru103–C109": 2.61}, "angles_deg": {"O82–H99–C109": 175, "Ru103–C109–H99": 57, "H99–O82–Ru103": 50, "C109–Ru103–O82": 70}, "imaginary_wavenumber_per_cm": 65, "bonded_neighbours_Å": {"O82": "Ta72 1.78", "H99": "C109 1.12", "Ru103": "C120 1.83, C122 1.93, C124 1.98, C107 2.21, C104 2.23, C105 2.26", "C109": "H118 1.09, H119 1.09, H99 1.12, C107 1.51"}, "bader_charges_e": {"O82": -1.09, "H99": 0.04, "Ru103": 0.96, "C109": -0.05, "sum over the atoms from the gas": 0.81}, "gap_eV": {"r²SCAN+rVV10": 2.73, "HSE06-D3(BJ)": 3.96}, "dipole_e_Å": 0.83}, {"state": "the path's end", "is": "a minimum", "energy_eV": -1.08, "lengths_Å": {"H99–C109": 1.09, "Ru103–O82": 2.13, "O82–H99": 2.65, "Ru103–C109": 3.13}, "bonded_neighbours_Å": {"O82": "Ta72 1.80, Ru103 2.13", "H99": "C109 1.09", "Ru103": "C120 1.86, C122 1.92, C124 1.95, C104 2.28, C105 2.29, C107 2.30, O82 2.13", "C109": "H119 1.09, H99 1.09, H118 1.10, C107 1.51"}, "bader_charges_e": {"O82": -1.13, "H99": 0.04, "Ru103": 1.05, "C109": 0.06, "sum over the atoms from the gas": 0.74}, "gap_eV": {"r²SCAN+rVV10": 3.62, "HSE06-D3(BJ)": 4.7}, "dipole_e_Å": 0.74}, {"state": "the settled product", "bonded_neighbours_Å": {"O82": "Ta72 1.79, Ru103 2.09", "H99": "C109 1.09", "Ru103": "C120 1.86, C124 1.93, C122 1.94, C104 2.23, C105 2.28, C107 2.32, O82 2.09", "C109": "H119 1.09, H99 1.09, H118 1.10, C107 1.51"}, "bader_charges_e": {"O82": -1.12, "H99": 0.02, "Ru103": 1.06, "C109": 0.05}, "gap_eV": {"r²SCAN+rVV10": 3.72, "HSE06-D3(BJ)": 4.73}, "dipole_e_Å": 0.7}], "vibrations_at_its_top": {"method": "r²SCAN+rVV10, harmonic, with imaginary wavenumbers written as negative", "moving_atoms": "C9H11O4Ru", "zero_point_energy_less_the_reactants_eV": -0.06, "wavenumbers_per_cm": [3190, 3131, 3131, 3125, 3094, 3090, 3088, 3043, 3014, 3013, 2147, 2095, 2068, 1510, 1502, 1490, 1477, 1467, 1457, 1445, 1421, 1407, 1402, 1348, 1300, 1230, 1186, 1067, 1045, 1032, 1018, 1005, 983, 970, 917, 837, 829, 738, 719, 624, 594, 572, 530, 530, 512, 489, 482, 467, 460, 456, 444, 420, 402, 398, 364, 338, 311, 238, 214, 205, 184, 160, 118, 108, 98, 90, 88, 81, 74, 52, 48, 39, 32, 17, -1142]}, "positions_Å": {"saddle 1": "Ta72 8.05 3.80 15.88; O82 8.75 3.99 17.52; H99 9.71 3.03 17.84; Ru103 11.67 3.15 18.59; C104 12.45 2.29 16.69; C105 12.48 1.26 17.68; C106 13.76 0.59 18.06; C107 11.26 1.03 18.38; C108 11.11 -0.02 19.44; C109 10.05 1.71 17.85; H110 13.42 2.59 16.28; H111 11.63 2.37 15.99; H112 14.62 1.18 17.75; H113 13.83 0.38 19.13; H114 13.82 -0.36 17.52; H115 12.01 -0.12 20.06; H116 10.93 -0.99 18.97; H117 10.27 0.20 20.09; H118 9.15 1.42 18.39; H119 9.92 1.59 16.77; C120 13.39 3.60 19.24; O121 14.44 3.84 19.62; C122 10.89 3.29 20.34; O123 10.44 3.34 21.39; C124 11.30 5.00 18.10; O125 11.06 6.09 17.90", "the settled product": "Ta72 8.01 3.79 15.89; O82 8.61 4.21 17.53; H99 9.74 2.00 18.37; Ru103 9.53 5.27 19.07; C104 11.25 5.43 17.67; C105 11.72 4.73 18.80; C106 12.82 5.34 19.62; C107 11.05 3.53 19.20; C108 11.34 2.93 20.56; C109 10.71 2.47 18.18; H110 11.71 6.38 17.43; H111 10.83 4.90 16.82; H112 12.74 5.15 20.69; H113 13.75 4.88 19.28; H114 12.90 6.41 19.44; H115 10.57 2.20 20.81; H116 11.37 3.68 21.36; H117 12.29 2.40 20.55; H118 11.47 1.68 18.27; H119 10.73 2.82 17.15; C120 10.20 6.27 20.49; O121 10.57 6.89 21.38; C122 8.20 4.45 20.22; O123 7.44 3.93 20.89; C124 8.56 6.82 18.41; O125 8.01 7.74 18.03"}, "notes_on_the_results": {"doubts": ["Another proposed path, which might be lower, came to nothing in DFT. The path has a hump, beyond which no minimum was found."]}}, {"sort": "loss of its CO to the gas", "equation": "Ru(dmbd)(CO)₃ → Ru(dmbd)(CO)₂* + CO", "reacting_bonds": {"where_the_path's_search_began": "at an OH bonded to one Ta", "bonds_to_form": ["Ru103–O97"], "bonds_to_break": ["Ru103–C120"]}, "outcome": "One saddle was found on the path.", "doubts": ["Some of these results are doubtful; see the notes after them."], "values": [{"quantity": "barrier, from the bound molecule to the highest saddle", "eV": {"r²SCAN+rVV10": 1.77, "HSE06-D3(BJ)": 1.89, "optB88-vdW": 1.68, "rev-vdW-DF2": 1.77, "ωB97M-V": 1.66}, "agreement": "The slab's 5 methods with dispersion span 0.23 eV, or 13% of r²SCAN+rVV10's value."}, {"quantity": "energy of the highest saddle, from the reactants apart", "eV": {"r²SCAN+rVV10": 0.61, "HSE06-D3(BJ)": 0.55, "optB88-vdW": 0.36, "rev-vdW-DF2": 0.8, "ωB97M-V": 0.47}, "agreement": "The slab's 5 methods with dispersion agree on the sign, and span 0.44 eV, or 72% of r²SCAN+rVV10's value."}, {"quantity": "reaction energy with all the products on the surface, from the reactants apart", "eV": {"r²SCAN+rVV10": 0.03, "HSE06-D3(BJ)": -0.06, "optB88-vdW": -0.22, "rev-vdW-DF2": 0.25, "ωB97M-V": -0.15}, "agreement": "The slab's 5 methods with dispersion disagree on the sign, and span 0.47 eV."}, {"quantity": "reaction energy with the by-product in the gas, from the reactants apart", "eV": {"r²SCAN+rVV10": 0.29, "HSE06-D3(BJ)": 0.24, "optB88-vdW": 0.1, "rev-vdW-DF2": 0.47, "ωB97M-V": 0.12}, "agreement": "The slab's 5 methods with dispersion agree on the sign, and span 0.37 eV, or 128% of r²SCAN+rVV10's value."}, {"quantity": "desorption energy of the by-product, which includes the surface's relaxation afterwards, with no barrier searched for", "eV": {"r²SCAN+rVV10": 0.26, "HSE06-D3(BJ)": 0.29, "optB88-vdW": 0.32, "rev-vdW-DF2": 0.22, "ωB97M-V": 0.28}, "agreement": "The slab's 5 methods with dispersion agree on the sign, and span 0.10 eV, or 38% of r²SCAN+rVV10's value."}], "states": [{"state": "the saddle", "is": "a saddle", "energy_eV": 0.61, "lengths_Å": {"Ru103–O97": 2.7, "Ru103–C120": 2.89}, "angles_deg": {"C120–Ru103–O97": 69}, "imaginary_wavenumber_per_cm": 92, "bonded_neighbours_Å": {"O97": "H98 0.97, Ta76 1.98", "Ru103": "C122 1.86, C124 1.87, C109 2.10, C104 2.22, C107 2.23, C105 2.28", "C120": "O121 1.13"}, "bader_charges_e": {"O97": -1.21, "Ru103": 0.85, "C120": 1.16}, "gap_eV": {"r²SCAN+rVV10": 1.72, "HSE06-D3(BJ)": 2.48}, "dipole_e_Å": -0.06, "other_bonds_since_the_reactants": "Ta62–O84 formed"}, {"state": "the path's end", "is": "a minimum", "energy_eV": 0.03, "lengths_Å": {"Ru103–O97": 2.25, "Ru103–C120": 5.18}, "bonded_neighbours_Å": {"O97": "H98 0.97, Ta76 2.04, Ru103 2.25", "Ru103": "C122 1.85, C124 1.86, C109 2.12, C104 2.20, C107 2.22, C105 2.25, O97 2.25", "C120": "O121 1.13"}, "bader_charges_e": {"O97": -1.22, "Ru103": 0.93, "C120": 1.22}, "gap_eV": {"r²SCAN+rVV10": 1.83, "HSE06-D3(BJ)": 2.59}, "dipole_e_Å": 0.06, "other_bonds_since_the_reactants": "Ta62–O84 and Ta72–O123 formed"}, {"state": "the surface after the step", "is": "a minimum", "lengths_Å": {"Ru103–O97": 2.24}, "bonded_neighbours_Å": {"O97": "H98 0.97, Ta76 2.04, Ru103 2.24", "Ru103": "C122 1.86, C124 1.86, C109 2.12, C104 2.20, C107 2.22, C105 2.24, O97 2.24"}, "bader_charges_e": {"O97": -1.22, "Ru103": 0.93}, "gap_eV": {"r²SCAN+rVV10": 1.86, "HSE06-D3(BJ)": 2.61}, "band_edges_from_the_vacuum_eV": {"r²SCAN+rVV10": {"highest_filled": -5.22, "lowest_empty": -3.37}, "HSE06-D3(BJ)": {"highest_filled": -5.67, "lowest_empty": -3.06}}, "dipole_e_Å": 0.06, "other_bonds_since_the_reactants": "Ta62–O84 and Ta72–O123 formed"}], "notes_on_the_results": {"doubts": ["By the path's start, Ta62–O84 formed too. The energies include that."]}}], "rates": {"about": "Rates are by transition-state theory, from each named method's energies on r²SCAN+rVV10's structures, with a value for each temperature. The spread is the range of the methods' logarithms. rev-vdW-DF2 and optB88-vdW are close kin, so their agreement shows little. Gases are ideal, with their translation, rigid rotation, symmetry number and spin. Calculated vibrations are r²SCAN+rVV10's harmonic ones, of the whole molecule and of the surface's light atoms that it engages. A small imaginary one counts as real, and any under 50 cm⁻¹ is raised to that. Every site is taken to cover 0.2 nm², to match the calculated one, to ignore its neighbours and to trap each molecule that strikes it while it's empty. Desorption follows from that by detailed balance. “At once” marks a constant over kT/h, about 10¹³ s⁻¹, where this theory fails and no spread is given. A reaction's rate is how fast an unreacted site is converted for good, if that were its only reaction. A product can fall back until its by-product leaves, or until a further step uses it up, which is assumed to take a second. Only the time that a site spends unreacted is counted, so a rate can exceed that step's. The rate includes the wait for a molecule, so it can't exceed the collisions, and methods that all reach that limit may still differ on the barrier. Tunnelling, other conformers and a weakly bound molecule's free gliding are left out, so the spread isn't the whole error. These are single steps on an ideal face, and not rates of growth.", "celsius": [150, 250, 350, 450], "gas_pressure_Pa": 10, "log10_collisions_with_a_site_per_second": [4.2, 4.1, 4.1, 4.1], "the_whole_molecule": {"vibrations": "calculated", "entropy_of_adsorption_J_per_mol_K_at_250_C_and_1_bar": -198, "desorption": {"log10_prefactor_per_second_at_250_C": 18.3, "arrhenius_activation_energy_eV_at_250_C": {"r²SCAN+rVV10": 1.06, "rev-vdW-DF2": 0.85, "optB88-vdW": 1.2, "HSE06-D3(BJ)": 1.23, "ωB97M-V": 1.08}, "log10_rate_constant_per_second": {"r²SCAN+rVV10": [5.6, 8.1, 9.7, 10.8], "rev-vdW-DF2": [8.1, 10.0, 11.3, 12.3], "optB88-vdW": [3.9, 6.7, 8.5, 9.8], "HSE06-D3(BJ)": [3.6, 6.4, 8.3, 9.6], "ωB97M-V": [5.3, 7.8, 9.5, 10.7], "spread": [4.5, 3.6, 3.0, 2.7]}}, "log10_share_of_sites_taken_if_it_did_not_react": {"r²SCAN+rVV10": [-1.5, -3.9, -5.6, -6.8], "rev-vdW-DF2": [-3.9, -5.9, -7.2, -8.2], "optB88-vdW": [-0.2, -2.5, -4.4, -5.8], "HSE06-D3(BJ)": [-0.1, -2.3, -4.2, -5.6], "ωB97M-V": [-1.2, -3.7, -5.4, -6.6], "spread": [3.8, 3.6, 3.0, 2.6]}}, "reactions": [{"equation": "O–H* + Ru(dmbd)(CO)₃ → O–Ru(CO)₃(dmbd·H)*", "note": "By r²SCAN+rVV10 at 150 °C its product mostly falls back, so its rate rests on the assumed further step, and would be higher if that is quicker.", "vibrations": "calculated", "over_its_transition_state_from_the_bound_molecule": {"log10_prefactor_per_second_at_250_C": 11.9, "arrhenius_activation_energy_eV_at_250_C": {"r²SCAN+rVV10": 0.81, "rev-vdW-DF2": 0.8, "optB88-vdW": 0.86, "HSE06-D3(BJ)": 0.84, "ωB97M-V": 0.84}, "log10_rate_constant_per_second": {"r²SCAN+rVV10": [2.2, 4.1, 5.3, 6.2], "rev-vdW-DF2": [2.4, 4.2, 5.5, 6.3], "optB88-vdW": [1.7, 3.6, 4.9, 5.9], "HSE06-D3(BJ)": [1.8, 3.8, 5.1, 6.0], "ωB97M-V": [1.9, 3.8, 5.1, 6.1], "spread": [0.7, 0.6, 0.6, 0.4]}}, "log10_reverse_rate_constant_per_second": {"r²SCAN+rVV10": [2.8, 4.7, 6.0, 7.0], "rev-vdW-DF2": [3.3, 5.1, 6.4, 7.3], "optB88-vdW": [2.8, 4.7, 6.1, 7.0], "HSE06-D3(BJ)": [4.3, 5.9, 7.0, 7.9], "ωB97M-V": [2.3, 4.4, 5.7, 6.7], "spread": [2.0, 1.5, 1.3, 1.2]}, "log10_rate_of_first_reaching_its_product_per_site_per_second": {"r²SCAN+rVV10": [0.8, 0.2, -0.2, -0.5], "rev-vdW-DF2": [-1.5, -1.7, -1.8, -1.8], "optB88-vdW": [1.5, 1.1, 0.5, 0.2], "HSE06-D3(BJ)": [1.7, 1.5, 0.9, 0.4], "ωB97M-V": [0.8, 0.2, -0.2, -0.5], "spread": [3.2, 3.2, 2.7, 2.2]}, "log10_rate_per_site_per_second_if_it_were_the_only_reaction": {"r²SCAN+rVV10": [-2.0, -4.5, -6.2, -7.5], "rev-vdW-DF2": [-4.8, -6.8, -8.1, -9.1], "optB88-vdW": [-1.4, -3.7, -5.5, -6.9], "HSE06-D3(BJ)": [-2.6, -4.4, -6.2, -7.4], "ωB97M-V": [-1.6, -4.2, -5.9, -7.2], "spread": [3.4, 3.1, 2.6, 2.2]}}, {"equation": "Ru(dmbd)(CO)₃ → Ru(dmbd)(CO)₂* + CO", "vibrations": "calculated", "over_its_transition_state_from_the_bound_molecule": {"log10_prefactor_per_second_at_250_C": 13.5, "arrhenius_activation_energy_eV_at_250_C": {"r²SCAN+rVV10": 1.76, "rev-vdW-DF2": 1.75, "optB88-vdW": 1.66, "HSE06-D3(BJ)": 1.87, "ωB97M-V": 1.64}, "log10_rate_constant_per_second": {"r²SCAN+rVV10": [-7.5, -3.5, -0.7, 1.2], "rev-vdW-DF2": [-7.4, -3.4, -0.7, 1.3], "optB88-vdW": [-6.3, -2.5, 0.1, 1.9], "HSE06-D3(BJ)": [-8.8, -4.5, -1.7, 0.4], "ωB97M-V": [-6.1, -2.4, 0.2, 2.0], "spread": [2.7, 2.1, 1.9, 1.6]}}, "log10_reverse_rate_constant_per_second": {"r²SCAN+rVV10": [5.7, 7.0, 7.9, 8.5], "rev-vdW-DF2": [5.9, 7.2, 8.1, 8.7], "optB88-vdW": [5.6, 6.9, 7.8, 8.5], "HSE06-D3(BJ)": [5.4, 6.8, 7.7, 8.4], "ωB97M-V": [5.2, 6.6, 7.5, 8.2], "spread": [0.7, 0.6, 0.6, 0.5]}, "desorption_of_its_by_product": {"log10_prefactor_per_second_at_250_C": 14.1, "arrhenius_activation_energy_eV_at_250_C": {"r²SCAN+rVV10": 0.17, "rev-vdW-DF2": 0.13, "optB88-vdW": 0.23, "HSE06-D3(BJ)": 0.2, "ωB97M-V": 0.19}, "log10_rate_constant_per_second": {"r²SCAN+rVV10": [12.1, 12.5, 12.7, 12.9], "rev-vdW-DF2": [12.6, 12.9, 13.1, 13.2], "optB88-vdW": [11.3, 11.9, 12.2, 12.5], "HSE06-D3(BJ)": [11.7, 12.2, 12.5, 12.7], "ωB97M-V": [11.9, 12.3, 12.6, 12.8], "spread": [1.3, 1.0, 0.9, 0.7]}}, "log10_chance_that_a_colliding_molecule_reacts_before_it_leaves": {"r²SCAN+rVV10": [-13.1, -11.5, -10.4, -9.6], "rev-vdW-DF2": [-15.5, -13.4, -12.0, -11.0], "optB88-vdW": [-10.2, -9.2, -8.5, -7.9], "HSE06-D3(BJ)": [-12.4, -11.0, -10.0, -9.2], "ωB97M-V": [-11.4, -10.2, -9.3, -8.7], "spread": [5.3, 4.2, 3.5, 3.1]}, "log10_rate_per_site_per_second_if_it_were_the_only_reaction": {"r²SCAN+rVV10": [-8.9, -7.4, -6.3, -5.5], "rev-vdW-DF2": [-11.3, -9.3, -7.9, -6.9], "optB88-vdW": [-6.5, -5.0, -4.4, -3.8], "HSE06-D3(BJ)": [-8.9, -6.8, -5.8, -5.1], "ωB97M-V": [-7.3, -6.1, -5.2, -4.6], "spread": [4.8, 4.3, 3.5, 3.1]}}]}, "run_times": ["placing of the adsorbate's starts, by geometry alone: 6 s on 4 vCPUs (AMD EPYC).", "relaxations with a learned potential, and not DFT, 2 runs (125 atoms): 2 to 45 s each on one shared H100.", "anneals by molecular dynamics, and relaxations with a learned potential, and not DFT, 3 runs (123 to 125 atoms): 24 to 63 s each on one shared H100.", "search for poses with the learned potential PET-MAD-S 1.6.0 and D3 (125 atoms): 1,891 s on 16 vCPUs (AMD EPYC).", "r²SCAN+rVV10 relaxation, with the learned potential PET-MAD choosing the steps, 15 runs (102 to 125 atoms): 52 to 432 s each on 16 vCPUs (AMD EPYC, Intel Xeon).", "r²SCAN+rVV10 single point, with a search for lower electronic states, 18 runs (102 to 125 atoms): 98 to 527 s each on 16 vCPUs (AMD EPYC, Intel Xeon).", "r²SCAN+rVV10 relaxation of a molecule in the DFT code, with the learned potential PET-MAD choosing the steps (23 atoms): 43 s on 16 vCPUs (AMD EPYC).", "r²SCAN+rVV10 single point of a molecule in the DFT code, with a search for lower electronic states (23 atoms): 45 s on 16 vCPUs (AMD EPYC).", "search for the step's paths with the learned potential PET-MAD and D3(BJ), 2 runs (125 atoms): 7,017 to 15,078 s each on 16 vCPUs (AMD EPYC, Intel Xeon).", "first guesses at the step's saddles with the learned potential PET-MAD and D3(BJ), 2 runs (125 atoms): 723 to 841 s each on 16 vCPUs (AMD EPYC).", "searches for saddles and their ends with a learned potential, and not DFT, 6 runs (125 atoms): 36 to 509 s each on one shared H100.", "turning groups about their bonds, with no energies, 2 runs: 3 s each on 4 vCPUs (AMD EPYC).", "checks of the proposed structures with the learned potential PET-MAD and D3(BJ), 2 runs (125 atoms): 442 to 722 s each on 8 vCPUs (AMD EPYC).", "r²SCAN+rVV10 search for saddles and their ends in the DFT code, with the learned potential PET-MAD choosing the steps, 2 runs (125 atoms): 6,796 to 8,622 s each on 16 vCPUs (AMD EPYC).", "rev-vdW-DF2 single point, with a search for lower electronic states, 3 runs (102 to 125 atoms): 52 to 118 s each on 16 vCPUs (AMD EPYC, Intel Xeon).", "optB88-vdW single point, with a search for lower electronic states, 3 runs (102 to 125 atoms): 66 to 90 s each on 16 vCPUs (AMD EPYC, Intel Xeon).", "HSE06-D3(BJ) single point, with a search for lower electronic states, 3 runs (102 to 125 atoms): 19 to 23 s each on one H200.", "ωB97M-V single point, with a search for lower electronic states, 3 runs (102 to 125 atoms): 50 to 56 s each on one H200.", "rev-vdW-DF2 single point of a molecule in the DFT code, with a search for lower electronic states (23 atoms): 19 s on 16 vCPUs (AMD EPYC).", "optB88-vdW single point of a molecule in the DFT code, with a search for lower electronic states (23 atoms): 19 s on 16 vCPUs (AMD EPYC).", "HSE06-D3(BJ) single point of a molecule in the DFT code, with a search for lower electronic states (23 atoms): 10 s on one H200.", "ωB97M-V single point of a molecule in the DFT code, with a search for lower electronic states (23 atoms): 23 s on one H200.", "rev-vdW-DF2 single points on 4 structures in the DFT code, with a search for lower electronic states, 2 runs (125 atoms): 374 to 713 s each on 16 vCPUs (AMD EPYC, Intel Xeon).", "optB88-vdW single points on 4 structures in the DFT code, with a search for lower electronic states, 2 runs (125 atoms): 221 to 270 s each on 16 vCPUs (AMD EPYC).", "HSE06-D3(BJ) single points on 4 structures in the DFT code, with a search for lower electronic states, 2 runs (125 atoms): 75 to 77 s each on one H200.", "ωB97M-V single points on 4 structures in the DFT code, with a search for lower electronic states, 2 runs (125 atoms): 201 to 218 s each on one H200.", "r²SCAN+rVV10 relaxation of a molecule in the DFT code, with the learned potential PET-MAD choosing the steps (2 atoms): 26 s on 8 vCPUs (Intel Xeon).", "r²SCAN+rVV10 single point of a molecule in the DFT code, with a search for lower electronic states (2 atoms): 39 s on 8 vCPUs (Intel Xeon).", "rev-vdW-DF2 single point of a molecule in the DFT code, with a search for lower electronic states (2 atoms): 12 s on 8 vCPUs (AMD EPYC).", "optB88-vdW single point of a molecule in the DFT code, with a search for lower electronic states (2 atoms): 12 s on 8 vCPUs (AMD EPYC).", "HSE06-D3(BJ) single point of a molecule in the DFT code, with a search for lower electronic states (2 atoms): 32 s on 8 vCPUs (Intel Xeon).", "ωB97M-V single point of a molecule in the DFT code, with a search for lower electronic states (2 atoms): 78 s on 8 vCPUs (Intel Xeon).", "r²SCAN+rVV10 force constants by finite differences in the DFT code, 16 runs (23 to 125 atoms): 172 to 3,487 s each on 16 vCPUs (AMD EPYC, Intel Xeon).", "r²SCAN+rVV10 force constants by finite differences in the DFT code (2 atoms): 108 s on 8 vCPUs (Intel Xeon)."]}